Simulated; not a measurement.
{"formula": "Sr3TeSe2", "space_group": "P-3m1", "property": "phonon spectrum", "method": {"name": "harmonic phonons by finite displacements in r²SCAN+rVV10", "program": "The DFT code for the forces and phonopy 4.13 for the interpolation, with our own scripts for the force constants and sums", "known_error": "In our tests of r²SCAN on insulators without moments, the highest optical frequency at Γ, without any longitudinal shift, was typically 1.3% from the measured one (91 crystals) and the entropy at 298 K 1.2% (62), with nine in ten within about 6 and 4%, but one soft polar mode was 30% too low."}, "notes": ["The force constants are from frozen waves at 4 distinct wavevectors, on a superlattice that is at least 9 Å across.", "The LO–TO splitting is from Born charges and ε∞ found by perturbation theory with r²SCAN.", "The optical frequencies at Γ are without the shift of the longitudinal modes.", "On a superlattice under 10 Å across the displacements may be off by 5% or more, since it has few of the long waves on which they rest.", "The sums over the modes are given whether or not the crystal survives to each temperature, and leave out anharmonicity and thermal expansion.", "An instability between the calculated wavevectors could be missed, as could a weak one to a uniform strain.", "The Debye temperature is that of a Debye spectrum with the same mean frequency, and can lie far from the usual one, which rests on the sound waves.", "The dispersion's lines are in the reciprocal axes of the conventional cell, and run from Γ up to the wave that doubles the primitive cell. A point with * is interpolated, which is least sure for the lowest branches, and can make a real mode imaginary. At ζ = 0 the longitudinal modes have their shift for that direction. On a superlattice under 10 Å across, a low mode with * can be off by half or more, as one was in our test of HfVGe.", "The values leave out spin–orbit coupling.", "The remaining notes are on the crystal's structure and ground state.", "The gap in r²SCAN+rVV10 is typically 20 to 30% too narrow, by our tests.", "With spin–orbit coupling a gap in r²SCAN+rVV10 is usually too narrow, so it needn't be nearer the real one than the gap without."], "structure": {"cell": {"a": 4.51, "c": 11.07}, "sites": [["Sr", "1a", 0, 0, 0], ["Sr", "2d", "1/3", "2/3", 0.3195], ["Te", "1b", 0, 0, 0.5], ["Se", "2d", "1/3", "2/3", 0.8403]], "relaxed_in": "r²SCAN+rVV10", "starting_structure": "a calculated one from the Open Quantum Materials Database"}, "values": {"has_imaginary_modes": false, "highest_frequency_cm-1": 194, "optical_frequencies_at_gamma_cm-1": [73, 73, 79, 79, 102, 112, 117, 117, 126, 126, 134, 134, 134, 175, 180], "highest_longitudinal_frequency_at_gamma_cm-1": 194, "frequencies_at_zone_boundary_cm-1": {"A": [39, 39, 43, 43, 55, 60, 101, 101, 105, 105, 130, 130, 133, 133, 135, 163, 186, 192], "M": [60, 60, 83, 84, 90, 100, 105, 109, 114, 118, 124, 130, 138, 138, 138, 144, 155, 157], "L": [62, 72, 76, 85, 88, 100, 101, 108, 111, 112, 132, 133, 135, 140, 142, 143, 147, 163]}, "dispersion_cm-1": {"(ζ, 0, 0)": {"ζ = 0": [0, 0, 0, 73, 73, 79, 79, 102, 112, 117, 117, 126, 126, 134, 134, 175, 180, 192], "ζ = 1/8*": [28, 29, 43, 69, 69, 81, 87, 109, 112, 115, 117, 130, 132, 134, 136, 168, 171, 189], "ζ = 1/4*": [51, 55, 67, 69, 75, 84, 96, 105, 116, 121, 127, 130, 131, 136, 143, 151, 153, 181], "ζ = 3/8*": [59, 64, 75, 79, 83, 94, 105, 111, 116, 121, 126, 128, 137, 137, 139, 142, 149, 170], "ζ = 1/2": [60, 60, 83, 84, 90, 100, 105, 109, 114, 118, 124, 130, 138, 138, 138, 144, 155, 157]}, "(ζ, ζ, 0)": {"ζ = 0": [0, 0, 0, 73, 73, 79, 79, 102, 112, 117, 117, 126, 126, 134, 134, 175, 180, 192], "ζ = 1/6*": [54, 66, 67, 73, 85, 89, 94, 106, 109, 119, 129, 129, 139, 140, 143, 147, 147, 176], "ζ = 1/4*": [69, 71, 74, 92, 94, 95, 101, 107, 109, 121, 126, 130, 138, 141, 143, 143, 146, 155], "ζ = 1/3*": [75, 75, 75, 91, 91, 92, 117, 117, 120, 122, 122, 124, 137, 137, 137, 145, 145, 147], "ζ = 1/2": [60, 60, 83, 84, 90, 100, 105, 109, 114, 118, 124, 130, 138, 138, 138, 144, 155, 157]}, "(0, 0, ζ)": {"ζ = 0": [0, 0, 0, 73, 73, 79, 79, 102, 112, 117, 117, 126, 126, 134, 134, 174, 180, 194], "ζ = 1/8*": [11, 11, 15, 68, 68, 84, 84, 95, 116, 116, 119, 127, 127, 134, 134, 172, 181, 194], "ζ = 1/4*": [21, 21, 29, 59, 59, 83, 91, 91, 113, 113, 127, 128, 128, 134, 134, 168, 183, 193], "ζ = 3/8*": [31, 31, 43, 51, 51, 71, 97, 97, 109, 109, 130, 130, 133, 133, 133, 165, 185, 192], "ζ = 1/2": [39, 39, 43, 43, 55, 60, 101, 101, 105, 105, 130, 130, 133, 133, 135, 163, 186, 192]}}, "density_of_states": {"bin_width_cm-1": 10, "percent_of_modes": [0, 0, 0, 1, 1, 3, 7, 7, 8, 8, 7, 10, 11, 16, 11, 4, 3, 2, 1, 0]}, "mean_frequency_cm-1": 112, "mean_frequency_by_element_cm-1": {"Sr": 114, "Te": 96, "Se": 118}, "debye_temperature_of_the_mean_frequency_K": 215, "widest_gap_cm-1": 0, "zero_point_energy_meV_per_atom": 20.9, "vibrational_free_energy_meV_per_atom": {"50 K": 20, "100 K": 14, "200 K": -12, "298 K": -50, "600 K": -211, "1000 K": -485}, "vibrational_entropy_J_per_K_mol_atoms": {"50 K": 5.8, "100 K": 17.0, "200 K": 32.3, "298 K": 41.9, "600 K": 59.1, "1000 K": 71.8}, "isochoric_heat_capacity_J_per_K_mol_atoms": {"50 K": 11.6, "100 K": 20.0, "200 K": 23.5, "298 K": 24.3, "600 K": 24.8, "1000 K": 24.9}, "isochoric_specific_heat_at_298_K_J_per_g_K": 0.266, "mean_on_site_force_constant_N_per_m": {"Sr": 73, "Te": 77, "Se": 69}, "rms_displacement_along_one_axis_at_298_K_Å": {"Sr": 0.099, "Te": 0.098, "Se": 0.097}, "rms_displacement_along_one_axis_at_0_K_Å": {"Sr": 0.044, "Te": 0.04, "Se": 0.045}, "rms_displacement_by_axis_at_298_K_Å": {"Sr": {"c": 0.1, "perpendicular to c": 0.099}, "Te": {"c": 0.096, "perpendicular to c": 0.099}, "Se": {"c": 0.099, "perpendicular to c": 0.097}}}, "ground_state": {"method": "r²SCAN+rVV10", "program": "dft", "energy_above_hull_meV_per_atom": 15, "magnetic_order": "none"}, "notes_on_the_results": {"notes": ["The zone's boundary is listed only where a wave doubles the cell. The softest mode there has 45% of its kinetic energy on Te, 44% on Sr and 11% on Se, and moves the atoms mostly perpendicular to c. Te moves furthest.", "The spectrum has no gap wider than 6 cm⁻¹."]}, "run_times": {"this_property": ["r²SCAN+rVV10 single point (6 atoms, 192 k-points): 12 s on 4 vCPUs (AMD EPYC).", "r²SCAN+rVV10 single point, 25 runs: from 9 s (6 atoms, 192 k-points) to 19 s (12 atoms, 96 k-points) on 16 vCPUs, summing to 6.0 min.", "r²SCAN DFPT permittivity and Born charges with their ground state (6 atoms, 72 k-points, further k-points of its own for the field's response): 45 s on 4 vCPUs (AMD EPYC).", "phonopy, phonon spectrum and thermal properties from given force constants (6 atoms): 2 s on 4 vCPUs (AMD EPYC).", "phonopy, phonon density of states from given force constants (6 atoms): 2 s on 4 vCPUs (AMD EPYC).", "phonopy, phonon dispersion from given force constants (6 atoms): 2 s on 4 vCPUs (AMD EPYC).", "Together these used 1.7 vCPU-hours."]}}